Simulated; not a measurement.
{"formula": "YPtSb", "space_group": "F-43m", "property": "relaxed structure and ground state", "method": {"name": "vdW-DF-cx", "program": "VASP 6.6.1", "in_general": "The crystal is relaxed with density functional theory in VASP, a plane-wave PAW code, using vdW-DF-cx, a nonlocal van der Waals functional, with spin. DFT starts from a learned potential's guess (PET-MAD or PET-OMat) where that lies near the starting structure, and from the starting structure too where the guess goes far. A few collinear magnetic orders are tried wherever a moment survives, and the relaxation keeps the starting symmetry unless such an order lowers it. All this is at 0 K, for perfectly ordered crystals, without zero-point energy, spin–orbit coupling or a Hubbard U. VASP gives the energies, forces and stresses, and our own optimiser moves the atoms and the cell, with the stress corrected for the finite cutoff."}, "structure": {"cell": {"a": 6.545}, "sites": [["Y", "4a", 0, 0, 0], ["Pt", "4c", 0.25, 0.25, 0.25], ["Sb", "4b", 0.5, 0.5, 0.5]], "relaxed_in": "vdW-DF-cx", "starting_structure": "a measured one from the Crystallography Open Database", "before_relaxation": {"space_group": "F-43m", "cell": {"a": 6.516}, "sites": [["Y", "4a", 0, 0, 0], ["Pt", "4c", 0.25, 0.25, 0.25], ["Sb", "4b", 0.5, 0.5, 0.5]]}}, "values": {"volume_Å3_per_atom": 23.36, "density_g_per_cm3": 9.61, "formation_energy_eV_per_atom": -1.212, "band_gap_eV": 0.26, "least_direct_gap_eV": 0.26, "magnetic_order": "none"}, "measured": ["Measured at an unlisted temperature: a = 6.516 Å (Proc. Rare Earth Res. Conf., 11th 2, 642, 1974; COD 1537831). The relaxed volume is 1.3% larger."], "notes_on_the_results": {"notes": ["Relaxed YPtSb: space group F-43m, 3 atoms in the primitive cell, 23.36 Å³ per atom, 9.61 g/cm³", "Neighbours: Y has 4 Pt at 2.83 Å and 6 Sb at 3.27 Å. Pt has 4 Y at 2.83 Å and 4 Sb at 2.83 Å. Sb has 4 Pt at 2.83 Å and 6 Y at 3.27 Å.", "Formation energy: −1.212 eV per atom, from hcp Y (space group P6_3/mmc), fcc Pt (space group Fm-3m) and rhombohedral Sb (space group R-3m).", "Magnetism: no moments survive from a start with parallel spins.", "Band gap (vdW-DF-cx): 0.26 eV, direct, at Γ."]}, "run_times": {"this_calculation": ["VASP, vdW-DF-cx single point, 3 runs (3 atoms): from 21 s (7×7×7 k-mesh) to 6.7 min (4×4×4 k-mesh, spin-polarised, light settings) on 16 vCPUs, summing to 7.5 min.", "The learned potential PET-OMat, finite-difference Hessian to precondition DFT's relaxation (3 atoms): 6 s on 4 vCPUs (AMD EPYC).", "VASP, vdW-DF-cx relaxation (3 atoms, 7×7×7 k-mesh, 3 steps): 69 s on 16 vCPUs (Intel Xeon).", "VASP, vdW-DF-cx single point with band energies (3 atoms, 7×7×7 k-mesh, bands at 76 k-points): 35 s on 16 vCPUs (Intel Xeon).", "Together these used 2.5 vCPU-hours."]}}